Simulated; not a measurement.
{"material": "amorphous SiO₂/largely crystalline HfO₂ with an oxide layer of 50% B and 50% La", "family": "dipole layers between amorphous silica and largely crystalline hafnia", "design": {"dopant": "B", "codopant": "La", "share": 50}, "added_cations_1e14_per_cm2": {"B": 3.63, "La": 3.63}, "method": "Learned potentials made this structure. NEP89 quenched the two films, and PET-MAD relaxed them, and then, with every mass set to 25 u, melted the middle of the stack at 5000 K, held it at 3200 K for 4.5 ps, cooled it to 1400 K in 9 ps and then to 100 K, and relaxed it. r²SCAN at 500 eV (PAW, Γ point, dipole correction) then relaxed it for up to 12 steps, towards 0.12 eV/Å. Atoms tagged 0 stayed where the potentials put them, and those tagged 2 moved as one body. The undoped stacks' and crystalline oxides' values were calculated beforehand in the DFT code, with the same PAW files. A threshold shift is the vacuum step of a blank, which is the same stack with a layer of HfO₂, less this stack's.", "check_against_measurements": "This method missed its check: for six elements, differences between mean shifts were 0.32 V off, where 0.25 was allowed and predicting no change gives 0.44. That supports a large change's direction, and not its size. The other quantities are unchecked.", "limits": "There is no silicon channel, gate metal or fixed charge, and the layer was put at the interface by hand. The potentials have no explicit long-range electrostatics. PET-MAD's energies favour large dipoles more than r²SCAN's do, so it probably exaggerates differences between layers. The slab's free faces can set its gap. The melt's height is fixed by an assumed volume for each oxide, which the added thickness mostly repeats.", "note": "This is one small glass. Its step scatters from glass to glass by 0.6 to 1.2 V, depending on the layer, so only the mean of many is a prediction. A state's shares are as the DFT code divides it among the atoms, and another division would give other shares.", "zero_of_the_shifts": "The blank only adds HfO₂ to HfO₂, which should shift nothing, yet its vacuum step lies 0.26 ± 0.05 V from that of the stack with no layer, for an unknown cause. So the zero of these shifts is unsure by about that much, and those from the blank were mostly more negative than the measured ones.", "threshold_shift_of_all_cells_V": {"mean": -0.439, "standard_error": 0.071, "cells": 127, "mean_from_the_stack_with_no_layer": -0.179}, "r2SCAN": {"vacuum_step_hafnia_less_silica_eV": -1.702, "slab_gap_eV": 4.32, "highest_filled_state_shares": {"O": 0.94, "Si": 0.01, "Hf": 0.02, "B": 0.01, "La": 0.02}, "lowest_empty_state_shares": {"O": 0.39, "Si": 0.0, "Hf": 0.61, "B": 0.0, "La": 0.0}, "threshold_shift_V": 0.954, "largest_force_left_eV_per_angstrom": 0.102, "dopants": {"B": {"effective_coordination_number": 2.95, "oxygen_bond_angstrom": 1.37, "share_of_its_oxygens_on_Si": 0.36, "share_of_its_oxygens_on_Hf": 0.27}, "La": {"effective_coordination_number": 4.66, "oxygen_bond_angstrom": 2.374, "share_of_its_oxygens_on_Si": 0.44, "share_of_its_oxygens_on_Hf": 0.5}}, "Si_O_Si_bridges": 42, "oxygens_on_one_Si": 12, "O_O_bonds": 0}, "structure_from_the_learned_potentials": {"cell_angstrom": [10.5, 10.5, 29.0], "elements": "O Si Si O Si Si O O O O O O O O Si Si O Si O O Si O Si O O O O O O O O O Si Si Si Si O Si O O O O O O O O O Si Si Si O O Si O Si Si Si O O Si O Si O O O O O O O O Si O O O O Hf O Hf Hf O O Hf O O Hf O O O O O O O O O Hf O O O O Hf Hf O Hf Hf Hf O O Hf O Hf O O Hf Hf Hf O Hf O Hf Hf O Hf O O O O O O O O O O O O Hf O O Hf O O Hf Hf O O O O B O O La O O B O B O O O La La La O O B", "tags": "00111101010010011110101010000111100000111001111110000100010111100000100121211221211121122222111212121221122221222221121211111112212111122221121211111111111111111111", "positions_angstrom": [[3.792, 8.636, 7.649], [7.759, 6.128, 5.916], [9.773, 1.068, 9.39], [5.819, 1.444, 19.136], [10.482, 8.762, 8.895], [1.613, 10.295, 10.782], [2.529, 9.743, 5.72], [4.012, 5.061, 9.826], [0.84, 8.974, 7.523], [9.712, 7.365, 8.945], [9.82, 1.981, 8.051], [0.315, 0.647, 6.031], [1.017, 8.916, 10.163], [5.934, 2.507, 5.625], [5.158, 8.145, 8.39], [9.388, 6.259, 15.728], [7.974, 3.702, 11.935], [3.136, 1.398, 8.985], [3.412, 1.514, 13.548], [5.305, 6.587, 8.008], [2.877, 4.114, 10.532], [7.894, 6.068, 7.527], [5.538, 9.559, 10.994], [7.062, 10.428, 5.58], [6.329, 2.608, 10.132], [6.581, 5.103, 5.468], [7.075, 1.338, 7.778], [5.059, 8.904, 5.342], [7.426, 7.683, 5.507], [5.101, 8.338, 10.012], [5.9, 10.347, 15.755], [6.129, 0.13, 9.976], [8.578, 5.171, 11.484], [0.003, 4.905, 6.055], [1.467, 10.311, 6.804], [2.9, 5.617, 5.849], [6.392, 8.9, 7.647], [5.436, 4.038, 5.933], [3.363, 3.551, 11.947], [3.287, 9.663, 14.579], [8.689, 1.692, 10.357], [0.161, 3.307, 5.901], [8.515, 2.015, 5.729], [6.857, 9.28, 11.941], [1.888, 10.116, 12.374], [0.6, 0.993, 10.348], [2.711, 2.862, 9.496], [7.517, 2.332, 11.243], [6.073, 1.426, 9.035], [7.073, 1.446, 6.159], [10.377, 5.223, 7.654], [4.625, 1.343, 8.357], [3.629, 8.592, 6.013], [8.703, 5.109, 9.84], [6.535, 8.962, 6.008], [9.963, 1.967, 6.431], [4.356, 5.309, 8.272], [1.486, 4.9, 10.761], [9.2, 5.596, 5.334], [3.612, 3.161, 13.498], [3.051, 0.275, 10.168], [3.309, 10.447, 13.167], [9.444, 10.021, 8.989], [1.372, 5.433, 5.381], [4.016, 4.548, 5.262], [2.956, 5.472, 7.474], [5.168, 4.098, 7.548], [2.117, 0.875, 7.878], [8.062, 5.672, 15.023], [3.246, 7.139, 5.441], [9.157, 5.873, 8.506], [5.075, 3.609, 13.915], [4.355, 7.436, 23.738], [0.906, 9.856, 15.318], [0.858, 10.25, 23.693], [4.201, 7.231, 17.195], [6.093, 9.202, 17.872], [0.857, 3.63, 22.203], [4.358, 8.882, 22.216], [7.854, 3.937, 19.979], [6.109, 5.045, 21.722], [2.456, 5.225, 19.646], [5.718, 4.042, 17.909], [9.717, 1.496, 19.139], [4.356, 3.629, 22.206], [1.092, 0.106, 18.03], [5.193, 6.839, 15.488], [6.109, 10.295, 21.732], [0.856, 4.996, 23.678], [7.855, 10.25, 23.693], [7.859, 4.997, 23.678], [2.607, 5.044, 21.722], [9.099, 6.308, 17.358], [9.683, 7.739, 15.077], [2.565, 9.926, 19.389], [7.854, 2.192, 23.734], [2.637, 6.179, 16.423], [7.854, 7.437, 23.737], [4.401, 3.938, 20.104], [6.106, 6.292, 23.308], [6.05, 10.161, 19.681], [4.355, 2.19, 23.736], [0.857, 8.884, 22.219], [0.939, 2.282, 18.479], [4.4, 2.646, 18.465], [2.608, 2.515, 21.921], [9.607, 7.769, 21.927], [7.857, 8.883, 22.217], [9.606, 10.296, 21.737], [6.286, 5.111, 19.548], [6.106, 7.769, 21.925], [2.606, 10.296, 21.734], [9.606, 6.29, 23.308], [9.605, 1.048, 23.317], [2.606, 6.292, 23.308], [6.561, 2.087, 16.029], [7.822, 7.69, 18.206], [0.857, 2.192, 23.733], [9.767, 10.114, 19.497], [6.106, 1.044, 23.315], [0.845, 3.669, 20.097], [9.694, 5.024, 19.356], [9.179, 9.216, 17.84], [4.361, 9.22, 20.077], [3.205, 9.145, 17.492], [7.856, 9.219, 19.997], [0.001, 3.962, 17.706], [9.606, 2.517, 21.923], [4.361, 10.248, 23.69], [1.526, 2.11, 16.467], [4.358, 4.996, 23.679], [3.78, 6.504, 19.036], [0.766, 6.213, 19.477], [0.247, 5.458, 15.357], [1.65, 4.32, 16.221], [9.608, 5.044, 21.721], [6.105, 2.516, 21.922], [7.855, 3.631, 22.204], [2.607, 7.77, 21.926], [2.659, 3.88, 18.054], [2.39, 0.214, 16.267], [2.607, 1.047, 23.316], [0.898, 9.109, 20.124], [0.857, 7.436, 23.737], [2.845, 1.417, 19.226], [8.069, 6.404, 19.697], [0.911, 5.606, 11.82], [7.368, 8.52, 16.103], [4.481, 9.88, 12.182], [1.568, 7.566, 14.494], [6.118, 6.605, 18.047], [2.541, 3.832, 14.529], [5.604, 1.192, 16.132], [1.603, 6.478, 12.582], [6.405, 9.374, 16.532], [8.212, 9.914, 13.662], [7.194, 1.177, 12.361], [7.62, 6.303, 12.075], [9.273, 10.141, 15.687], [7.061, 7.543, 13.834], [6.19, 4.418, 15.614], [10.075, 5.38, 12.078], [4.303, 1.435, 16.632], [7.462, 10.357, 12.65]]}, "structure_after_r2SCAN": {"cell_angstrom": [10.5, 10.5, 29.0], "elements": "O Si Si O Si Si O O O O O O O O Si Si O Si O O Si O Si O O O O O O O O O Si Si Si Si O Si O O O O O O O O O Si Si Si O O Si O Si Si Si O O Si O Si O O O O O O O O Si O O O O Hf O Hf Hf O O Hf O O Hf O O O O O O O O O Hf O O O O Hf Hf O Hf Hf Hf O O Hf O Hf O O Hf Hf Hf O Hf O Hf Hf O Hf O O O O O O O O O O O O Hf O O Hf O O Hf Hf O O O O B O O La O O B O B O O O La La La O O B", "tags": "00111101010010011110101010000111100000111001111110000100010111100000100121211221211121122222111212121221122221222221121211111112212111122221121211111111111111111111", "positions_angstrom": [[3.792, 8.636, 7.649], [7.759, 6.128, 5.916], [9.792, 1.05, 9.382], [6.169, 1.18, 18.973], [10.493, 8.746, 8.896], [1.642, 10.27, 10.768], [2.529, 9.743, 5.72], [4.014, 5.063, 9.826], [0.84, 8.974, 7.523], [9.713, 7.353, 8.971], [9.82, 1.981, 8.051], [0.315, 0.647, 6.031], [1.047, 8.897, 10.146], [5.934, 2.507, 5.625], [5.158, 8.145, 8.39], [9.67, 6.061, 15.512], [8.064, 3.618, 11.945], [3.141, 1.392, 8.974], [3.518, 1.402, 13.471], [5.305, 6.587, 8.008], [2.9, 4.078, 10.503], [7.894, 6.068, 7.527], [5.656, 9.509, 10.933], [7.062, 10.428, 5.58], [6.324, 2.559, 10.174], [6.581, 5.103, 5.468], [7.075, 1.338, 7.778], [5.059, 8.904, 5.342], [7.426, 7.683, 5.507], [5.146, 8.288, 10.004], [6.188, 10.032, 15.571], [6.203, 0.08, 9.908], [8.61, 5.092, 11.438], [0.003, 4.905, 6.055], [1.467, 10.311, 6.804], [2.9, 5.617, 5.849], [6.392, 8.9, 7.647], [5.436, 4.038, 5.933], [3.443, 3.482, 11.882], [3.564, 9.505, 14.445], [8.69, 1.658, 10.331], [0.161, 3.307, 5.901], [8.515, 2.015, 5.729], [6.968, 9.214, 11.871], [1.972, 10.041, 12.347], [0.607, 0.961, 10.365], [2.718, 2.86, 9.445], [7.54, 2.268, 11.251], [6.077, 1.415, 9.031], [7.073, 1.446, 6.159], [10.377, 5.223, 7.654], [4.625, 1.343, 8.357], [3.629, 8.592, 6.013], [8.728, 5.036, 9.803], [6.535, 8.962, 6.008], [9.963, 1.967, 6.431], [4.356, 5.309, 8.272], [1.472, 4.788, 10.735], [9.2, 5.596, 5.334], [3.82, 3.022, 13.38], [3.066, 0.284, 10.163], [3.426, 10.347, 13.075], [9.459, 10.005, 8.984], [1.372, 5.433, 5.381], [4.016, 4.548, 5.262], [2.956, 5.472, 7.474], [5.168, 4.098, 7.548], [2.117, 0.875, 7.878], [8.324, 5.532, 14.794], [3.246, 7.139, 5.441], [9.157, 5.873, 8.506], [5.343, 3.351, 13.701], [4.762, 7.132, 23.567], [1.228, 9.637, 15.253], [1.264, 9.946, 23.522], [4.523, 6.98, 17.102], [6.466, 8.98, 17.718], [1.264, 3.327, 22.032], [4.764, 8.578, 22.045], [8.23, 3.636, 19.804], [6.516, 4.742, 21.55], [2.828, 4.944, 19.489], [6.086, 3.784, 17.684], [10.074, 1.206, 19.005], [4.763, 3.326, 22.034], [1.448, -0.161, 17.932], [5.443, 6.62, 15.357], [6.516, 9.992, 21.56], [1.263, 4.692, 23.507], [8.261, 9.946, 23.521], [8.266, 4.693, 23.507], [3.014, 4.74, 21.551], [9.397, 6.057, 17.143], [10.043, 7.543, 14.936], [2.964, 9.653, 19.254], [8.261, 1.888, 23.563], [2.903, 5.964, 16.389], [8.261, 7.133, 23.566], [4.812, 3.644, 19.923], [6.512, 5.988, 23.137], [6.455, 9.908, 19.522], [4.761, 1.886, 23.565], [1.264, 8.58, 22.047], [1.292, 1.999, 18.339], [4.77, 2.381, 18.273], [3.014, 2.212, 21.75], [10.014, 7.465, 21.755], [8.263, 8.579, 22.046], [10.012, 9.992, 21.565], [6.658, 4.817, 19.363], [6.512, 7.465, 21.754], [3.013, 9.993, 21.563], [10.012, 5.987, 23.137], [10.012, 0.745, 23.146], [3.013, 5.988, 23.137], [6.953, 1.749, 15.798], [8.179, 7.419, 18.049], [1.263, 1.888, 23.562], [10.175, 9.818, 19.31], [6.513, 0.741, 23.144], [1.238, 3.368, 19.939], [10.048, 4.737, 19.212], [9.521, 8.96, 17.662], [4.774, 8.952, 19.91], [3.569, 8.885, 17.352], [8.25, 8.923, 19.838], [0.309, 3.668, 17.566], [10.012, 2.213, 21.751], [4.767, 9.944, 23.519], [1.86, 1.861, 16.338], [4.764, 4.692, 23.507], [4.143, 6.244, 18.944], [1.131, 5.908, 19.307], [0.516, 5.209, 15.207], [1.924, 4.128, 16.138], [10.014, 4.74, 21.55], [6.511, 2.213, 21.751], [8.262, 3.327, 22.032], [3.014, 7.466, 21.755], [3.017, 3.614, 17.902], [2.725, -0.007, 16.158], [3.013, 0.743, 23.145], [1.304, 8.806, 19.961], [1.263, 7.132, 23.566], [3.229, 1.142, 19.03], [8.45, 6.105, 19.522], [0.932, 5.539, 11.772], [7.696, 8.245, 15.951], [4.584, 9.847, 12.074], [1.894, 7.352, 14.454], [6.447, 6.375, 17.941], [2.858, 3.729, 14.47], [5.954, 0.894, 15.925], [1.684, 6.384, 12.505], [6.735, 9.103, 16.376], [8.432, 9.821, 13.52], [7.253, 1.092, 12.354], [7.579, 6.187, 11.966], [9.574, 9.904, 15.508], [7.114, 7.418, 13.724], [6.592, 4.061, 15.358], [10.088, 5.38, 12.043], [4.678, 1.201, 16.434], [7.596, 10.274, 12.582]]}, "run_times": ["melt and quench of 2 cells with the learned potential PET-MAD, 64 runs (164 atoms): 2,577 to 6,967 s each on 4 vCPUs (AMD EPYC, Intel Xeon).", "r²SCAN relaxation, 128 runs (164 atoms): 108 to 1,309 s each on 16 vCPUs (AMD EPYC, Intel Xeon).", "HSE06 single point, 4 runs (164 atoms): 462 to 639 s each on 16 vCPUs (AMD EPYC)."]}